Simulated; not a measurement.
{"material": "amorphous SiO₂/largely crystalline HfO₂ with an oxide layer of 75% Ta and 25% B", "family": "dipole layers between amorphous silica and largely crystalline hafnia", "design": {"dopant": "Ta", "codopant": "B", "share": 25}, "added_cations_1e14_per_cm2": {"B": 1.81, "Ta": 5.44}, "method": "Learned potentials made this structure. NEP89 quenched the two films, and PET-MAD relaxed them, and then, with every mass set to 25 u, melted the middle of the stack at 5000 K, held it at 3200 K for 4.5 ps, cooled it to 1400 K in 9 ps and then to 100 K, and relaxed it. r²SCAN at 500 eV (PAW, Γ point, dipole correction) then relaxed it for up to 12 steps, towards 0.12 eV/Å. Atoms tagged 0 stayed where the potentials put them, and those tagged 2 moved as one body. The undoped stacks' and crystalline oxides' values were calculated beforehand in the DFT code, with the same PAW files. A threshold shift is the vacuum step of a blank, which is the same stack with a layer of HfO₂, less this stack's.", "check_against_measurements": "This method missed its check: for six elements, differences between mean shifts were 0.32 V off, where 0.25 was allowed and predicting no change gives 0.44. That supports a large change's direction, and not its size. The other quantities are unchecked.", "limits": "There is no silicon channel, gate metal or fixed charge, and the layer was put at the interface by hand. The potentials have no explicit long-range electrostatics. PET-MAD's energies favour large dipoles more than r²SCAN's do, so it probably exaggerates differences between layers. The slab's free faces can set its gap. The melt's height is fixed by an assumed volume for each oxide, which the added thickness mostly repeats.", "note": "This is one small glass. Its step scatters from glass to glass by 0.6 to 1.2 V, depending on the layer, so only the mean of many is a prediction. A state's shares are as the DFT code divides it among the atoms, and another division would give other shares.", "zero_of_the_shifts": "The blank only adds HfO₂ to HfO₂, which should shift nothing, yet its vacuum step lies 0.26 ± 0.05 V from that of the stack with no layer, for an unknown cause. So the zero of these shifts is unsure by about that much, and those from the blank were mostly more negative than the measured ones. This layer's mean shift is negative from the blank and positive from the stack with no layer, so the calculation doesn't show which way it moves a threshold.", "threshold_shift_of_all_cells_V": {"mean": -0.189, "standard_error": 0.071, "cells": 127, "mean_from_the_stack_with_no_layer": 0.075}, "r2SCAN": {"vacuum_step_hafnia_less_silica_eV": -1.145, "slab_gap_eV": 3.5, "highest_filled_state_shares": {"O": 0.95, "Si": 0.0, "Hf": 0.05, "Ta": 0.0, "B": 0.0}, "lowest_empty_state_shares": {"O": 0.37, "Si": 0.0, "Hf": 0.13, "Ta": 0.49, "B": 0.01}, "threshold_shift_V": -0.53, "largest_force_left_eV_per_angstrom": 0.725, "dopants": {"B": {"effective_coordination_number": 2.94, "oxygen_bond_angstrom": 1.364, "share_of_its_oxygens_on_Si": 0.33, "share_of_its_oxygens_on_Hf": 0.17}, "Ta": {"effective_coordination_number": 4.53, "oxygen_bond_angstrom": 1.898, "share_of_its_oxygens_on_Si": 0.16, "share_of_its_oxygens_on_Hf": 0.64}}, "Si_O_Si_bridges": 45, "oxygens_on_one_Si": 6, "O_O_bonds": 0}, "structure_from_the_learned_potentials": {"cell_angstrom": [10.5, 10.5, 30.0], "elements": "O O O Si O O O Si Si Si O O O O Si O O O O O O O O O O Si Si O O O Si Si O Si O O Si O O O Si Si Si O Si O O Si O O O O O O O O Si O Si O O Si Si O Si O Si Si O Si O O O Hf O O Hf O O Hf O O O Hf O O Hf Hf Hf O O Hf Hf O O O Hf Hf O O O O O O O Hf O Hf Hf Hf O O O O O O O Hf O O Hf O O Hf O Hf O O O Hf Hf O Hf O O O O O O O O Hf Hf O O Ta O Ta O Ta O O O B O O O B O O O O O O O Ta Ta Ta O O", "tags": "10011101101011011000001010011010111000100000101001110010001011000011011122122111111212222111221121222212211112121222111122112111111121211222212111111111111111111111111111", "positions_angstrom": [[9.657, 9.687, 15.721], [8.244, 7.063, 5.364], [1.873, 1.411, 7.183], [3.666, 3.997, 12.331], [3.44, 2.643, 13.205], [2.455, 6.318, 10.354], [1.326, 9.439, 7.452], [7.804, 6.715, 11.113], [9.716, 2.44, 9.814], [7.905, 9.722, 8.659], [7.186, 3.036, 12.451], [9.821, 8.393, 6.642], [3.668, 7.305, 12.592], [2.266, 0.502, 11.955], [4.308, 3.884, 6.572], [2.085, 9.837, 9.748], [7.449, 5.658, 12.279], [9.495, 9.501, 8.989], [7.973, 9.884, 5.448], [5.726, 4.216, 5.849], [7.394, 2.097, 5.716], [3.8, 10.243, 7.677], [10.122, 4.223, 18.431], [7.485, 3.846, 7.765], [7.562, 5.976, 9.649], [7.238, 3.66, 6.152], [0.405, 1.994, 6.932], [0.41, 1.568, 10.589], [9.343, 7.203, 11.152], [1.698, 5.361, 7.919], [6.324, 9.582, 11.23], [2.68, 9.256, 8.3], [3.637, 3.795, 10.728], [4.362, 8.655, 13.084], [8.376, 1.764, 10.397], [7.784, 0.582, 7.778], [1.443, 4.853, 6.388], [3.001, 4.612, 5.878], [5.949, 2.743, 10.158], [8.394, 4.509, 5.374], [8.338, 4.94, 8.623], [3.43, 1.327, 7.573], [1.965, 6.646, 8.858], [0.536, 7.417, 8.915], [10.256, 8.081, 12.165], [4.382, 4.26, 8.176], [9.333, 4.056, 9.675], [0.031, 8.687, 8.045], [7.431, 8.528, 7.621], [4.787, 9.428, 11.714], [3.401, 9.642, 14.01], [6.686, 0.556, 11.877], [0.649, 3.451, 6.296], [0.347, 5.81, 5.585], [6.702, 9.851, 9.692], [4.195, 2.248, 6.485], [9.213, 5.822, 5.9], [9.158, 5.789, 7.527], [6.653, 4.462, 13.017], [9.852, 1.128, 6.052], [5.567, 9.872, 15.797], [1.144, 0.113, 10.855], [8.248, 0.815, 6.224], [3.086, 7.684, 8.239], [8.273, 8.459, 6.205], [10.147, 2.132, 8.328], [2.418, 6.495, 11.968], [4.523, 3.243, 9.51], [3.798, 1.894, 9.045], [7.003, 2.023, 11.203], [5.703, 8.347, 13.957], [6.978, 8.097, 11.436], [9.235, 1.039, 22.36], [5.312, 9.875, 23.061], [7.882, 2.559, 18.947], [4.038, 2.733, 24.259], [5.511, 6.196, 22.748], [4.425, 5.223, 18.237], [7.283, 6.99, 21.672], [1.235, 2.853, 18.95], [8.35, 6.059, 15.05], [6.712, 4.464, 14.641], [10.485, 10.206, 20.426], [2.931, 7.758, 24.005], [7.267, 7.728, 18.64], [1.143, 4.409, 22.566], [5.405, 2.663, 22.718], [7.865, 0.996, 23.897], [0.474, 6.405, 22.548], [9.591, 7.951, 21.953], [1.914, 0.917, 19.056], [8.91, 0.77, 19.736], [2.691, 4.412, 23.868], [3.492, 9.713, 24.454], [9.018, 3.853, 22.072], [4.874, 6.03, 20.564], [0.073, 2.607, 22.825], [3.614, 0.943, 20.149], [6.11, 8.144, 23.55], [6.96, 5.983, 24.246], [3.897, 4.316, 22.223], [6.426, 4.381, 22.342], [9.834, 7.094, 16.948], [8.825, 9.517, 23.859], [1.237, 8.354, 23.096], [0.455, 6.173, 18.443], [2.248, 7.374, 18.45], [6.036, 9.406, 19.071], [8.904, 4.095, 20.038], [8.086, 7.618, 23.42], [3.584, 4.465, 15.957], [9.234, 2.666, 24.378], [1.678, 9.931, 16.829], [1.56, 2.742, 24.431], [1.662, 6.167, 24.31], [1.215, 0.75, 22.89], [1.895, 6.59, 21.065], [8.581, 7.59, 20.188], [2.061, 4.73, 19.059], [10.296, 8.046, 19.17], [10.322, 9.846, 22.297], [3.965, 7.786, 22.347], [5.142, 9.755, 20.772], [3.694, 9.693, 16.449], [6.249, 0.053, 24.636], [3.811, 4.144, 20.172], [3.539, 1.153, 15.552], [7.263, 0.246, 18.052], [7.892, 9.593, 20.288], [3.402, 7.576, 20.34], [0.071, 0.808, 16.183], [7.258, 5.154, 19.488], [7.997, 4.309, 23.744], [2.604, 9.425, 20.264], [6.528, 0.934, 22.332], [1.398, 5.759, 16.609], [5.029, 2.524, 20.584], [6.759, 2.748, 24.227], [9.39, 6.042, 23.756], [3.915, 0.936, 22.383], [4.116, 6.024, 24.268], [1.167, 9.541, 18.82], [2.79, 1.132, 24.029], [9.554, 8.11, 13.608], [2.47, 5.028, 12.647], [2.68, 0.978, 13.693], [9.797, 5.887, 20.369], [9.068, 7.86, 15.454], [1.014, 1.161, 14.367], [6.097, 6.148, 18.466], [4.387, 10.434, 18.248], [3.644, 7.662, 16.06], [5.642, 2.498, 16.675], [6.178, 8.87, 15.143], [4.847, 7.78, 18.635], [10.05, 0.575, 18.147], [7.276, 8.338, 15.737], [7.275, 5.404, 15.471], [10.166, 2.415, 20.329], [8.734, 1.922, 16.106], [1.119, 7.28, 12.413], [6.677, 5.641, 16.733], [3.66, 2.68, 18.511], [5.089, 4.637, 12.682], [2.41, 2.675, 20.695], [7.295, 1.913, 17.254], [3.577, 2.753, 16.661], [3.107, 6.139, 16.984], [0.109, 9.556, 11.55], [1.617, 2.469, 16.874]]}, "structure_after_r2SCAN": {"cell_angstrom": [10.5, 10.5, 30.0], "elements": "O O O Si O O O Si Si Si O O O O Si O O O O O O O O O O Si Si O O O Si Si O Si O O Si O O O Si Si Si O Si O O Si O O O O O O O O Si O Si O O Si Si O Si O Si Si O Si O O O Hf O O Hf O O Hf O O O Hf O O Hf Hf Hf O O Hf Hf O O O Hf Hf O O O O O O O Hf O Hf Hf Hf O O O O O O O Hf O O Hf O O Hf O Hf O O O Hf Hf O Hf O O O O O O O O Hf Hf O O Ta O Ta O Ta O O O B O O O B O O O O O O O Ta Ta Ta O O", "tags": "10011101101011011000001010011010111000100000101001110010001011000011011122122111111212222111221121222212211112121222111122112111111121211222212111111111111111111111111111", "positions_angstrom": [[9.685, 10.117, 15.707], [8.244, 7.063, 5.364], [1.873, 1.411, 7.183], [3.742, 4.087, 12.337], [3.536, 2.755, 13.221], [2.463, 6.329, 10.349], [1.326, 9.439, 7.452], [7.813, 6.773, 11.094], [9.726, 2.472, 9.813], [7.905, 9.722, 8.659], [7.15, 3.038, 12.515], [9.821, 8.393, 6.642], [3.633, 7.388, 12.586], [2.396, 0.737, 11.841], [4.308, 3.884, 6.572], [2.143, 9.896, 9.726], [7.551, 5.631, 12.197], [9.495, 9.501, 8.989], [7.973, 9.884, 5.448], [5.726, 4.216, 5.849], [7.394, 2.097, 5.716], [3.8, 10.243, 7.677], [10.087, 4.964, 18.326], [7.485, 3.846, 7.765], [7.603, 6.028, 9.627], [7.238, 3.66, 6.152], [0.405, 1.994, 6.932], [0.45, 1.652, 10.566], [9.295, 7.403, 11.181], [1.698, 5.361, 7.919], [6.291, 9.587, 11.234], [2.68, 9.256, 8.3], [3.717, 3.843, 10.74], [4.241, 8.799, 13.029], [8.405, 1.808, 10.457], [7.784, 0.582, 7.778], [1.443, 4.853, 6.388], [3.001, 4.612, 5.878], [5.972, 2.733, 10.162], [8.394, 4.509, 5.374], [8.338, 4.94, 8.623], [3.43, 1.327, 7.573], [1.965, 6.646, 8.858], [0.536, 7.417, 8.915], [10.311, 8.227, 12.136], [4.382, 4.26, 8.176], [9.339, 4.079, 9.663], [0.031, 8.687, 8.045], [7.431, 8.528, 7.621], [4.723, 9.485, 11.622], [3.209, 9.749, 13.867], [6.683, 0.555, 11.886], [0.649, 3.451, 6.296], [0.347, 5.81, 5.585], [6.728, 9.847, 9.711], [4.195, 2.248, 6.485], [9.213, 5.822, 5.9], [9.158, 5.789, 7.527], [6.722, 4.524, 13.011], [9.852, 1.128, 6.052], [5.236, 9.94, 15.963], [1.258, 0.243, 10.822], [8.248, 0.815, 6.224], [3.086, 7.684, 8.239], [8.273, 8.459, 6.205], [10.147, 2.132, 8.328], [2.41, 6.543, 11.957], [4.546, 3.236, 9.509], [3.798, 1.894, 9.045], [7.01, 2.034, 11.24], [5.576, 8.649, 13.941], [6.867, 8.068, 11.452], [9.003, 1.779, 22.13], [5.079, 10.615, 22.831], [7.764, 3.39, 18.555], [3.806, 3.473, 24.029], [5.278, 6.936, 22.518], [4.433, 5.771, 18.004], [7.041, 7.724, 21.448], [1.081, 3.513, 18.723], [8.199, 6.654, 14.743], [6.898, 4.707, 14.635], [10.236, 10.955, 20.217], [2.699, 8.498, 23.775], [7.034, 8.537, 18.357], [0.911, 5.149, 22.336], [5.172, 3.403, 22.488], [7.633, 1.736, 23.667], [0.241, 7.145, 22.318], [9.345, 8.689, 21.702], [1.694, 1.613, 18.971], [8.706, 1.508, 19.497], [2.459, 5.152, 23.638], [3.26, 10.453, 24.224], [8.77, 4.572, 21.835], [4.644, 6.789, 20.315], [-0.16, 3.347, 22.595], [3.434, 1.605, 19.953], [5.878, 8.884, 23.32], [6.727, 6.723, 24.016], [3.665, 5.056, 21.993], [6.193, 5.121, 22.111], [9.455, 7.513, 16.964], [8.593, 10.257, 23.629], [1.004, 9.093, 22.866], [0.378, 6.933, 18.35], [2.076, 8.321, 18.196], [5.882, 10.189, 18.866], [8.739, 4.829, 19.803], [7.854, 8.357, 23.19], [3.358, 4.675, 15.667], [9.002, 3.406, 24.148], [1.54, 10.475, 16.765], [1.328, 3.482, 24.201], [1.429, 6.907, 24.079], [0.983, 1.49, 22.66], [1.62, 7.295, 20.689], [8.32, 8.233, 19.933], [2.081, 5.486, 18.591], [10.066, 8.762, 18.997], [10.09, 10.586, 22.067], [3.732, 8.526, 22.117], [4.966, 10.464, 20.583], [3.431, 9.704, 16.74], [6.016, 0.793, 24.406], [3.721, 4.85, 19.932], [3.405, 1.299, 15.508], [7.123, 1.028, 17.854], [7.695, 10.318, 20.054], [3.186, 8.297, 20.091], [-0.026, 1.356, 15.983], [7.2, 6.098, 19.198], [7.765, 5.049, 23.514], [2.396, 10.153, 20.176], [6.296, 1.674, 22.102], [1.127, 6.394, 16.433], [4.872, 3.246, 20.362], [6.526, 3.488, 23.997], [9.157, 6.782, 23.526], [3.682, 1.676, 22.153], [3.884, 6.764, 24.037], [0.949, 10.22, 18.707], [2.558, 1.872, 23.799], [9.721, 8.493, 13.591], [2.512, 5.083, 12.637], [2.661, 1.122, 13.649], [9.614, 6.599, 20.228], [9.025, 8.36, 15.366], [0.954, 1.402, 14.164], [5.952, 6.912, 18.104], [4.181, 11.162, 18.171], [3.59, 7.772, 15.982], [5.486, 2.953, 16.319], [6.009, 9.216, 15.115], [4.615, 8.574, 18.336], [9.884, 1.297, 17.944], [7.303, 9.041, 15.484], [7.239, 5.915, 15.25], [9.97, 3.136, 20.119], [8.652, 2.422, 15.783], [1.07, 7.275, 12.362], [6.564, 6.292, 16.437], [3.501, 3.259, 18.284], [5.153, 4.749, 12.718], [2.214, 3.541, 20.412], [7.201, 2.614, 16.904], [3.447, 2.952, 16.464], [2.896, 6.21, 16.701], [0.262, 9.651, 11.495], [1.448, 2.903, 16.667]]}, "run_times": ["melt and quench of 2 cells with the learned potential PET-MAD, 64 runs (170 atoms): 2,229 to 7,857 s each on 4 vCPUs (AMD EPYC, Intel Xeon).", "r²SCAN relaxation, 128 runs (170 atoms): 117 to 1,176 s each on 16 vCPUs (AMD EPYC, Intel Xeon).", "HSE06 single point, 4 runs (170 atoms): 427 to 1,407 s each on 16 vCPUs (AMD EPYC, Intel Xeon)."]}